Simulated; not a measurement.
{"formula": "P", "space_group": "Amm2", "property": "band gap", "method": {"name": "HSE06, without phonons or spin–orbit coupling, but for the values that name the coupling", "program": "dft", "known_error": "In our tests on 150 semiconductors to which it gave 1 to 4 eV, HSE06 missed the measured gap by 0.3 eV on average, and was up to about 1 eV too narrow in ionic ones."}, "notes": ["HSE06's band edges were sought on its k-mesh, at points where the ground state's bands lie at or near their edges, and where its own levels pointed to a narrower gap. So a place that symmetry doesn't fix is usually taken from those bands, and is only rough.", "Coordinates of k are in the reciprocal axes of the conventional cell."], "caution": "The crystal's structure or ground state is in some doubt; see the notes after the results.", "structure": {"cell": {"a": 3.251, "b": 9.983, "c": 7.926}, "sites": [["P", "2a", 0, 0, 0], ["P", "2b", 0.5, 0, 0.1762], ["P", "4d", 0, 0.1173, 0.5223], ["P", "4e", 0.5, 0.1759, 0.3511]], "relaxed_in": "r²SCAN+rVV10", "starting_structure": "a calculated one from the Alexandria database"}, "values": {"band_gap_eV": 1.53, "gap_type": "indirect", "valence_top_at": "near k = (0, 0, 0.18)", "conduction_bottom_at": "zone-boundary point k = (0.5, 1, 0)", "least_direct_gap_eV": 1.78, "least_direct_gap_at": "near k = (0.32, 0, 0)", "band_gap_with_spin_orbit_eV": 1.53}, "measured": ["Measured on P (black phosphorus, Cmce): band gap 0.31 eV (single crystal, literature experiment).", "Measured on P (black phosphorus (orthorhombic), Cmce): band gap 0.33 eV (4.4 K, scanning tunneling spectroscopy).", "Measured on P (black phosphorus, Cmce): band gap 0.3 eV (bulk).", "Measured on P (orthorhombic black phosphorus, Cmce): band gap 0.28 eV (powder, diffuse reflectance infrared spectroscopy).", "Measured on P (black phosphorus, Cmce): band gap 0.3 eV (direct)."], "ground_state": {"method": "r²SCAN+rVV10", "program": "dft", "energy_above_hull_meV_per_atom": 61, "band_gap_eV": 1.02, "magnetic_order": "none"}, "notes_on_the_results": {"notes": ["Spin–orbit coupling doesn't change the gap in r²SCAN on this structure, and so is taken not to change HSE06's.", "The remaining notes are on the crystal's structure and ground state.", "The crystal's relaxation moved far from the starting structure.", "The crystal lies 61 meV per atom above another structure of this formula, in space group P2/c, whose strongest bonds, judged by their lengths, form layers."]}, "run_times": {"this_property": ["HSE06 single point with band energies (6 atoms, 128 k-points, bands at 6 k-points): 13 s on 16 vCPUs (AMD EPYC).", "r²SCAN single point, 2 runs (6 atoms): 5 s (72 k-points) and 11 s (300 k-points) on 4 vCPUs (AMD EPYC).", "r²SCAN single point with band energies, 2 runs (6 atoms, 72 k-points): 7 s (bands at 44 k-points) and 10 s (bands at 104 k-points) on 4 vCPUs (AMD EPYC).", "r²SCAN+SOC single point with band energies (6 atoms, 72 k-points, with a search for the band edges over many further k-points): 8 s on 16 vCPUs (AMD EPYC).", "Together these used 7.8 vCPU-minutes.", "Of these, the runs added for a study of the band edges with spin–orbit coupling (methods run: r²SCAN, r²SCAN+SOC) used 4.3 vCPU-minutes.", "A calculation may also rest on runs that weren't added for it."]}}